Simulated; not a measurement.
{"formula": "Rb2TcF6", "space_group": "P-3m1", "property": "lattice thermal conductivity", "of": {"temperature_K": 600}, "method": {"name": "the phonons' Boltzmann equation with three-phonon, four-phonon and isotope scattering but none by spins, and wave-like tunnelling between branches, on forces from r²SCAN", "program": "The DFT code, phono3py 4.13 and FourPhonon 1.3, with our own scripts for the force constants", "known_error": "In our tests near 300 K, some in PBEsol, crystals that were too anharmonic for this method or had imaginary modes came out at 0.3 to 4 times the measured value."}, "notes": ["Tc is taken as one isotope, and the defects that radioactive decay leaves in a real crystal, which lower its conductivity, are left out.", "Wavevectors q are in the reciprocal axes of the conventional cell.", "The remaining notes are on the crystal's structure and ground state.", "r²SCAN can choose the wrong magnetic order, or give one to a crystal that really has none."], "caution": "Some of these results are doubtful; see the notes after them.", "structure": {"cell": {"a": 5.981, "c": 4.759}, "sites": [["Rb", "2d", "1/3", "2/3", 0.2944], ["Tc", "1a", 0, 0, 0], ["F", "6i", 0.157, 0.843, 0.776]], "relaxed_in": "r²SCAN", "starting_structure": "a measured one from the Crystallography Open Database"}, "values": {"conductivity_W_per_m_K": null}, "ground_state": {"method": "r²SCAN", "program": "dft", "energy_above_hull_meV_per_atom": 0, "magnetic_order": "antiferromagnetic"}, "notes_on_the_results": {"notes": ["The conductivity isn't settled, since at 600 K the calculated widths of its phonons are on average 16.4% of their frequencies, counting none as over 100%, and we trust this perturbation theory only up to 8%. Without four-phonon scattering, whose calculated rates are unsure once they are so high, the mean width would be 3.5%. The fitted force constants give no imaginary phonon.", "The solution itself came to 0.66 W/(m K), as a mean over directions. That and the figures below may be far off, and count as no values. In our tests, crystals that were too anharmonic mostly came out at 0.4 to 0.9 times their measured conductivities, but CuI at 4 times. The force constants were fitted to the forces in 52 randomly displaced supercells, with Born charges found by perturbation theory with PBEsol+U, on the crystal as relaxed in that, with a U of 3.5 eV on Tc.", "By direction, the solution came to 0.71 W/(m K) in the plane of a and b, and 0.58 along c.", "The forces are those of the antiferromagnetic state that was calculated, at 0 K. Its spins then have less symmetry than the crystal, so the fit averages the force constants over their domains, and misses the harmonic forces by 0.5%. Heat that the spins carry is left out, and so is their scattering of phonons. That scattering would lower the lattice's part, above all where the spins are disordered. In our test at 300 K, MnF₂, MnO and MnTe, and NiO and Fe₂O₃ with a U, came out at 0.7 to 1.4 times their measured conductivities, but Cr₂O₃ at 3.4 times.", "The heat capacity is 2.43 MJ/(m³ K). In displacements as large as classical thermal motion's, the cubic forces are 29% of the harmonic ones. The strongest bonds set that figure, which says little of a loosely held atom. Over all the modes, most of which carry little heat, the phonons' widths are on average 16.4% of their frequencies, and would be 3.5% without four-phonon scattering. Four-phonon collisions make 41% of the scattering of those that carry the heat.", "Half of the heat is carried by phonons below 48 cm⁻¹, and nine tenths below 229, in a spectrum that reaches 618 and whose widest gap runs from 285 to 509. Half is carried by free paths of over 2.8 nm, in modes that hold 1.8% of the heat capacity. Half is carried by phonons that are faster than 1.8 km/s, and half by those that live longer than 1.3 ps. These medians follow whichever modes still carry the heat, so more scattering can raise them.", "By frequency, in steps of 100 cm⁻¹ from zero, the shares of the heat are 84, 4, 6, 0, 0 and 6%, with 1% above 600. By branch, counted from the lowest at each wavevector, the first 6 carry 19, 27, 29, 2, 2 and 2%, and the other 21 together 18%.", "These are the 8 modes with the largest shares of the heat on this mesh of 1,053 wavevectors, each with its number of equivalent wavevectors, its frequency, speed and lifetime, and their joint share: branch 3 at q = (1/9, 0, 0), ×6, 25 cm⁻¹, 3.5 km/s, 7.3 ps, 7.3%; branch 2 at q = (1/9, 0, 0), ×6, 14 cm⁻¹, 2.0 km/s, 6.5 ps, 2.0%; branch 3 at q = (0, 1/9, 1/13), ×6, 31 cm⁻¹, 3.4 km/s, 2.4 ps, 1.8%; branch 3 at q = (1/9, 1/9, 1/13), ×12, 46 cm⁻¹, 3.1 km/s, 1.6 ps, 1.7%; branch 3 at q = (1/9, 1/9, 0), ×6, 43 cm⁻¹, 3.3 km/s, 2.7 ps, 1.7%; branch 3 at q = (0, 0, 1/13), ×2, 17 cm⁻¹, 3.1 km/s, 7.9 ps, 1.5%; branch 1 at q = (1/9, 0, 0), ×6, 14 cm⁻¹, 1.9 km/s, 4.7 ps, 1.4%; branch 3 at q = (1/9, 0, 1/13), ×6, 29 cm⁻¹, 3.2 km/s, 2.0 ps, 1.3%. The modes nearest Γ also stand for the longer waves that the mesh misses, so their shares, and those of the lowest frequencies, depend on the mesh. The four-phonon rates are sampled at random, so the lifetime and share of a mode that is scattered mostly that way can be far off.", "It would be 98% higher without four-phonon scattering, the same with one isotope of each element, and the same by relaxation times. The rise without four-phonon scattering is more than those collisions' share suggests, partly since it rests on modes with little other scattering, which are sampled coarsely. Tunnelling between modes gives 42% of it, or 0.28 W/(m K), which is left out of the shares of the heat above. Our own correction for the longest sound waves, which phono3py's mesh samples poorly, gives 6% of the conductivity. In grains of 100 nm, whose walls scatter every phonon, it is 0.64 W/(m K), or 97% as much. That includes 0.28 W/(m K) of tunnelling, which was calculated again with the walls' scattering added to the modes' widths. Of the heat in those grains, tunnelling aside, half is carried below 50 cm⁻¹ and nine tenths below 236, and the lowest three branches carry 74%. With tunnelling, the conductivity within such a grain is 0.68 W/(m K) along a, 0.68 along b and 0.56 along c. Tunnelling isn't calculated again for the mean values without four-phonon scattering and with one isotope of each element, but is held at 0.28 W/(m K).", "By the fitted force constants, the lowest optical mode at Γ is 75 cm⁻¹, moving the atoms mostly along c, with 100% of its kinetic energy on Rb; and the lowest mode of the waves that double the cell, at M, is 50 cm⁻¹, moving the atoms mostly along c, with 43% of its kinetic energy on F, 38% on Tc and 19% on Rb. A mode can be low because its atoms are heavy, so these shares needn't show which atom is held most loosely.", "At 600 K its phonons are strongly damped. Heat then also shifts their frequencies, which is left out, and can change the value by a third or more.", "A separate calculation of its harmonic spectrum, by frozen waves, found no imaginary mode at its own wavevectors.", "The remaining notes are on the crystal's structure and ground state.", "Without a U, the gap in r²SCAN of a compound with moments on an open d shell can be several times too narrow."]}, "run_times": {"this_property": ["Drawing of randomly displaced supercells: 1 s on 4 vCPUs (AMD EPYC).", "r²SCAN single point, 56 runs (spin-polarised): from 12 s (54 atoms, 4 k-points) to 44 s (90 atoms, 2×2×2 k-mesh) on 16 vCPUs (AMD EPYC), summing to 23 min.", "PBEsol+U single point (18 atoms, 36 k-points, spin-polarised): 11 s on 4 vCPUs (AMD EPYC).", "PBEsol+U single point (18 atoms, 144 k-points, spin-polarised): 11 s on 16 vCPUs (AMD EPYC).", "PBEsol+U relaxation (18 atoms, 36 k-points, spin-polarised, 5 steps): 10 s on 16 vCPUs (AMD EPYC).", "PBEsol+U single point with band energies, 2 runs (18 atoms, 144 k-points, spin-polarised): 16 s (bands at 49 k-points) and 18 s (bands at 83 k-points) on 16 vCPUs (AMD EPYC).", "PBEsol+U DFPT permittivity and Born charges with their ground state (18 atoms, 36 k-points, spin-polarised): 2.1 min on 16 vCPUs (AMD EPYC).", "phono3py and FourPhonon, phonon Boltzmann transport with three-phonon scattering and randomly sampled four-phonon processes, after a fit of force constants to given forces (9 atoms, 1,053 three-phonon q-points): 3.2 min on 16 vCPUs (AMD EPYC).", "Together these used 7.9 vCPU-hours."]}}